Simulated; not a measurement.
{"formula": "BiBO3", "space_group": "P2_1/c", "property": "point defect", "of": {"defect": "interstitial O"}, "method": {"name": "HSE06 supercell at one k-point, with the atoms held where r²SCAN left them after a search in PBEsol, and corrected for its size", "program": "VASP 6.6.1, with our DFT code for the band gap and the permittivities, and pydefect 0.10.1 for the correction", "known_error": "This sort of defect wasn't checked systematically, but donors' levels deeper than 0.1 eV were 0.3 eV from measured ones on average, and anion vacancies' 0.5 eV; it binds localised holes less deeply than our study in r²SCAN, by up to 2 eV in the widest gaps."}, "notes": ["Charges from +2 to −2 were calculated, in a supercell of 80 atoms whose images lie 10.1 Å apart. There, at one mean-value k-point, away from Γ, VASP relaxed 17 defect structures with PBEsol, and then, with r²SCAN, the best at each charge that the defect held. A relaxation stops, often at its first step in the second functional, once it is predicted to gain under 4 meV more in the first or 8 meV in the second, and that gain is counted. One that runs out of steps may have up to 50 meV left. The size correction (after Kumagai and Oba) uses a static permittivity of 12 to 24 by axis.", "Only its likeliest places were calculated, so a lower one may have been missed. Only the nearest neighbours are listed, so longer bonds may be left out.", "In such a compound of Bi, HSE06's gap may be too wide as well as too narrow, and the levels' depths err with it.", "The remaining notes are on the crystal's structure and ground state.", "With spin–orbit coupling a gap in r²SCAN is usually too narrow, so it needn't be nearer the real one than the gap without."], "caution": "Some of these results are doubtful; see the notes after them.", "values": {"host_band_gap_eV": 4.43, "stable_charges": [0, -2], "further_charges_may_be_stable": true, "transition_levels": [{"charges": "0/-2", "above_valence_band_eV": 1.11, "below_conduction_band_eV": 3.32}]}, "structure": {"cell": {"a": 6.616, "b": 5.052, "c": 8.321, "beta": 109.25}, "sites": [["Bi", "4e", 0.2414, 0.2395, 0.1237], ["B", "4e", 0.2895, 0.7472, 0.8878], ["O", "4e", 0.1651, 0.6229, 0.4663], ["O", "4e", 0.2614, 0.0223, 0.363], ["O", "4e", 0.4296, 0.615, 0.3281]], "relaxed_in": "r²SCAN", "starting_structure": "a measured one from the Crystallography Open Database"}, "ground_state": {"method": "r²SCAN", "program": "our DFT code", "energy_above_hull_meV_per_atom": 0, "magnetic_order": "none"}, "notes_on_the_results": {"notes": ["VASP then ran HSE06 on three of the defect's structures and on the perfect cell, with the atoms held. Those are the states that were stable in r²SCAN or might become so, and the hybrid hasn't tested any other charge. The valence-band top is the perfect cell's highest level, moved by r²SCAN's step from its k-point to the true top, and the gap of 4.4 eV is HSE06's by our DFT code. These values leave out spin–orbit coupling, which narrows the ground state's gap by 0.46 eV.", "As the Fermi level rises through the gap, the defect's charge goes from 0 to −2. (0/−2) lies 1.11 eV above the valence-band top and 3.32 eV below the conduction-band bottom. It takes more than one electron at once (negative U), and there the charge −1 lies 0.13 eV higher. No positive state was found to be stable in the gap.", "Counting from the valence-band top, the study from r²SCAN's energies, in the same gap, has (0/−1) unsettled at 0.65 eV; (−1/−2) at 1.31 eV. That study's energy at a charge of −1 isn't plain r²SCAN's, whose self-interaction tends to spread a carrier. The trapped hole's energy is taken from its orbital, as calculated in the same structure without that carrier.", "At a charge of −2, it has 1 B at 1.47 Å. At a charge of 0, it has 1 O at 1.48 Å.", "At a charge of 0, HSE06 leaves a force of 0.8 eV/Å, net of any in the perfect cell, on an atom, so that state might gain up to some tenths of an eV by relaxing. With self-interaction taken out, the study in r²SCAN traps a hole 1.31 eV from the valence-band top, at a charge of −1. Methods can differ by half an eV or more on such a carrier, even on one structure.", "At a charge of +1, r²SCAN's own state would be stable. It is left out, since this method can't put a further hole's energy on the same footing as the trapped first one's, so the defect may well turn positive.", "The remaining notes are on the crystal's structure and ground state.", "Without spin–orbit coupling, a wide gap in r²SCAN of an oxide of Bi is typically within about 10% of the measured edge of absorption."]}, "run_times": {"this_property": ["Our DFT code, r²SCAN single point, 2 runs (20 atoms): 7 s (36 k-points) and 19 s (150 k-points) on 4 vCPUs.", "Our DFT code, HSE06 single point with band energies (20 atoms, 24 k-points, bands at 3 k-points): 1.8 min on 16 vCPUs (Intel Xeon).", "Our DFT code, r²SCAN single point with band energies (20 atoms, 72 k-points, bands at 4 k-points): 21 s on 4 vCPUs (AMD EPYC).", "Our DFT code, r²SCAN DFPT Γ-point phonons, permittivity and Born charges with their ground state (20 atoms, 36 k-points, further k-points of its own for the field's response): 41 s on 16 vCPUs (AMD EPYC).", "pydefect, finite-size charge corrections, 25 runs: 1 to 3 s each on 4 vCPUs (AMD EPYC), summing to 51 s.", "Its runs, timed or not, include those on the perfect crystal, and the semilocal search for the defect's structures."]}}